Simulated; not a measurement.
{"formula": "CaLaAu10", "space_group": "Pmmm", "property": "plasma frequency and Fermi velocity", "method": {"name": "r²SCAN", "program": "The DFT code and BoltzTraP2 26.3.1", "known_error": "In our tests on 28 metals, its plasma frequencies missed the measured ones by 13% in the median and were mostly too high, most of all in the magnets Fe and FeSn, at 1.7 and 2.6 times the measured."}, "notes": ["BoltzTraP2 interpolated the bands from 2541 irreducible k-points. The sums over the Fermi surface are at 300 K, without spin–orbit coupling. The plasma frequency is Drude's, unscreened. All electrons are taken to have one mean free path λ, which isn't calculated. Correlations that make electrons heavier are left out."], "values": {"plasma_frequency_eV": 5.03, "rms_fermi_velocity_1e5_m_per_s": 7.18, "resistivity_times_mean_free_path_1e-16_ohm_m2": 15.1, "lowest_plasma_frequency_eV": 3.65, "highest_plasma_frequency_eV": 6.81, "resistivity_times_mean_free_path_along_best_axis_1e-16_ohm_m2": 8.92, "resistivity_times_mean_free_path_along_worst_axis_1e-16_ohm_m2": 25.5}, "structure": {"cell": {"a": 4.673, "b": 5.572, "c": 9.606}, "sites": [["Ca", "1a", 0, 0, 0], ["La", "1g", 0, 0.5, 0.5], ["Au", "1d", 0.5, 0, 0.5], ["Au", "1f", 0.5, 0.5, 0], ["Au", "2q", 0, 0, 0.3285], ["Au", "2r", 0, 0.5, 0.1623], ["Au", "4v", 0.5, 0.2522, 0.2522]], "relaxed_in": "r²SCAN", "starting_structure": "a calculated one from the Alexandria database"}, "ground_state": {"method": "r²SCAN", "program": "dft", "energy_above_hull_meV_per_atom": 39, "magnetic_order": "none"}, "notes_on_the_results": {"notes": ["The plasma frequency is 6.81 eV along a, 4.04 along c and 3.65 along b, with a root mean square of 5.03. On their own k-mesh, these sums have 0.39 states per eV and atom at the Fermi level.", "The resistivity times λ is 8.92 × 10⁻¹⁶ Ω m² along a, 21.1 along c and 25.5 along b, with a harmonic mean of 15.1."]}, "run_times": {"this_property": ["r²SCAN single point with band energies, 13 runs (12 atoms, 180 k-points): from 14 s (bands at 364 k-points) to 62 s (bands at 495 k-points) on 16 vCPUs, summing to 8.8 min.", "BoltzTraP2, band interpolation and Boltzmann transport, 5 runs (12 atoms, 8 bands): from 6 s (69 irreducible k-points) to 39 s (2,541 irreducible k-points) on 4 vCPUs (AMD EPYC), summing to 70 s.", "Together these used 2.4 vCPU-hours."]}}